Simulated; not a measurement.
{"formula": "Mg2Ir2Sn", "space_group": "C2/c", "property": "Mössbauer parameters", "of": {"nucleus": "119Sn"}, "method": {"name": "r²SCAN", "program": "dft", "known_error": "In our tests its isomer shifts missed 27 measured ones by 0.12 mm/s on average, and its splittings were typically a quarter off, and too large for tin(II)."}, "notes": ["The parameters are for atoms at rest. Velocities are for the γ ray of 23.87 keV. The splitting has the sign of eQVzz, for the excited level's tabulated quadrupole moment Q of −132 mb (Stone, IAEA, INDC(NDS)-0833, 2021).", "The isomer shift is against CaSnO₃ or SnO₂, from the density at the nucleus by a straight line that is fitted to the measured shifts of 27 sites. How well it ranks similar crystals hasn't been tested.", "Spin–orbit coupling is left out, which can move the gradients at and beside Ir and Sn. In our tests it moved some heavy elements' by next to nothing, and Bi's in Bi₂Se₃ by over half."], "values": {"sites": {"Sn": {"isomer_shift_mm_per_s": 1.72, "quadrupole_splitting_mm_per_s": 2.03, "Vzz_1e21_V_per_m2": -24.2, "asymmetry": 0.3, "Vzz_axis": "at 14° to its shortest bond (to Ir)"}}}, "structure": {"cell": {"a": 9.941, "b": 5.124, "c": 7.718, "beta": 107.01}, "sites": [["Mg", "8f", 0.1523, 0.1587, 0.153], ["Ir", "8f", 0.1386, 0.3382, 0.5137], ["Sn", "4e", 0, 0.6509, 0.25]], "relaxed_in": "r²SCAN", "starting_structure": "a guess, made by putting other elements into a known structure and scaling its cell"}, "ground_state": {"method": "r²SCAN", "program": "dft", "energy_above_hull_meV_per_atom": 102, "magnetic_order": "none"}, "notes_on_the_results": {"notes": ["By Löwdin's projections, Sn's valence shell holds 1.55 s and 3.16 p electrons, of which the p orbital along the axis of Vzz holds 1.16 electrons, and the two across it 1.00 each on average. These counts move charge from anions to cations, so they compare only between sites with like neighbours, and to about 0.03 electron. In our tests an imbalance of under 0.2 electron followed the gradient poorly. In a few test crystals an s electron was worth about +3.6 mm/s of shift, and a p electron −0.4."]}, "run_times": {"this_property": ["r²SCAN single point with electric field gradients, 2 runs (10 atoms): 20 s (2,304 k-points) and 38 s (1,200 k-points) on 16 vCPUs.", "r²SCAN single point (10 atoms, 480 k-points): 19 s on 16 vCPUs (AMD EPYC).", "Together these used 21 vCPU-minutes."]}}